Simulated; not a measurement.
{"formula": "Sr2CaSnH2", "space_group": "Cmcm", "property": "electric field gradients and quadrupole couplings", "method": {"name": "r²SCAN+rVV10", "program": "dft", "known_error": "In our tests on 74 crystals, 83 quadrupole couplings of various elements lay typically 10% from the measured ones, and within 25% four times in five, though small ones can be far off."}, "notes": ["The gradients are for atoms at rest. Vzz is the tensor's principal value of largest size. A coupling is the size of eQVzz/h, for the isotope's tabulated quadrupole moment Q (Stone, IAEA, INDC(NDS)-0833, 2021).", "Spin–orbit coupling is left out, which can move the gradients at and beside Sn. In our tests it moved some heavy elements' by next to nothing, and Bi's in Bi₂Se₃ by over half.", "Our tests had no ²H."], "caution": "Some of these results are doubtful; see the notes after them.", "values": {"sites": {"Sr": {"Vzz_1e21_V_per_m2": 5.66, "asymmetry": 0.37, "isotope": "87Sr", "quadrupole_coupling_size_MHz": 41.8, "highest_NQR_line_MHz": 6.88}, "Ca": {"Vzz_1e21_V_per_m2": 1.8, "asymmetry": 0.83, "Vzz_axis": "along a", "isotope": "43Ca", "quadrupole_coupling_size_MHz": 1.78, "highest_NQR_line_MHz": 0.353}, "Sn": {"Vzz_1e21_V_per_m2": -6.15, "asymmetry": 0.6}, "H": {"Vzz_1e21_V_per_m2": -0.056, "asymmetry": 0.39, "isotope": "2H", "quadrupole_coupling_size_MHz": 0.0039, "highest_NQR_line_MHz": 0.0033}}}, "structure": {"cell": {"a": 9.427, "b": 11.817, "c": 5.4}, "sites": [["Sr", "8g", 0.2031, 0.1164, 0.25], ["Ca", "4c", 0, 0.3987, 0.25], ["Sn", "4c", 0, 0.7991, 0.25], ["H", "8e", 0.356, 0, 0]], "relaxed_in": "r²SCAN+rVV10", "starting_structure": "a calculated one from the Open Quantum Materials Database"}, "ground_state": {"method": "r²SCAN+rVV10", "program": "dft", "energy_above_hull_meV_per_atom": 18, "magnetic_order": "none"}, "notes_on_the_results": {"notes": ["Where the asymmetry is near 1, Vzz's sign and axis say little.", "The remaining notes are on the crystal's structure and ground state.", "At its size, the gap in r²SCAN+rVV10 is typically 20 to 40% too narrow, by our tests, and can be under half the real one."]}, "run_times": {"this_property": ["r²SCAN+rVV10 single point with electric field gradients (12 atoms, 128 k-points): 15 s on 4 vCPUs (Intel Xeon)."]}}